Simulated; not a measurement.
{"subject": "a clean grain boundary", "material": "Ir (fcc)", "boundary": "Σ13 (431)[-111] symmetric tilt boundary", "method": "Plane-wave PAW DFT in our DFT code, at 0 K, without vibrations or spin–orbit coupling. The cell is a periodic bicrystal of 64 atoms, with two equivalent boundaries about 12 Å apart. r²SCAN relaxed its atoms (to 0.01 eV/Å, from a shaken start in place of the program's test for saddles) and its third vector, with the other two held at r²SCAN's bulk lattice. The boundary's energy is the bicrystal's excess over the perfect crystal, on the same k-points in the plane. The work of separation is the energy to part one boundary into two faces in the same repeat, so it has no plastic work and no larger reconstruction. The faces are as the cut leaves them, and may keep part of the boundary. r²SCAN relaxed the faces on a coarser mesh, and their energy is on the bicrystal's. The values in PBEsol and RPBE are single points on r²SCAN's structures, scaled evenly to each method's own bulk volume. The bicrystal's mesh has 84 k-points, a Gaussian smearing of 0.15 eV is extrapolated to none, and the smooth cutoff's middle is 570 eV in r²SCAN, 450 eV in PBEsol and 450 eV in RPBE. The search for lower electronic states was on for these energies.", "search": "Potentials only proposed the structures. 1,079 trials, many with annealing, varied the grains' slide and the boundary's number of atoms, in repeats of up to 2 coincidence cells. Most ran on the learned potential NEP89, and the learned potential PET-MAD ranked the best. The first two searches, which were independent, ended on the same energy. r²SCAN relaxed 5 candidates, and this is the lowest that ended soundly, or the simplest within 0.003 J/m² plus 0.7% of it. The cut is the weakest that the potential found among 58 flat and wavy ones, with the two weakest compared in r²SCAN.", "lab_check": "This sort missed its lab check, of clean boundaries in metals. The median of three of our higher-energy boundaries stood for a polycrystal. The energies were measured hot, and ours are at 0 K. Works of separation are unchecked.", "our_tests": "These are of samples from all our crystals. Of 62 boundaries searched again, about three times as long and from other seeds, 4 fell by 3 to 5% in energy and no other by over 1%. In 30, grains 1.7 times as thick changed the energy by 1.3% on average (at most 6.5%), and the excess volume by 0.03 Å (10% of its mean). Relaxing 13 again, with no symmetry and the program's own tolerances and test for saddles, left 12 within 0.5%, while one grain of the other transformed. On six, VASP's r²SCAN was within 3% of our DFT code's in the work of separation, and in the energy within 4%, or 0.003 J/m² for a twin of 0.02.", "geometry": {"relation": "The upper grain is the lower one turned by 180° about the boundary's normal.", "disorientation_deg": 27.8, "lower_grain's_directions": {"x": "[-111]", "y": "[2-57]"}, "r²SCAN_lattice_constants_A": [3.845, 3.845, 3.845], "in_series": ["symmetric tilt about [-111], at 27.8° (the tilt angle, which is 0° on (110))"]}, "boundary_energy_J_m2": {"r²SCAN": 1.851, "PBEsol": 2.028, "RPBE": 1.698}, "work_of_separation_J_m2": {"r²SCAN": 4.41, "PBEsol": 4.68, "RPBE": 3.54}, "agreement": "The methods agree on the sign of the boundary's energy, and span 18% of r²SCAN's value. The methods agree on the sign of the work of separation, and span 26% of r²SCAN's value.", "r²SCAN_form": {"about": "A bond joins atoms within 3.28 Å. An atom is disturbed if its nearest shells, of twelve or more atoms, lie, as a root mean square, over a tenth of the shortest bond from their places in either grain. A hole's radius is the distance from its middle to the nearest nucleus. Counts are for one boundary.", "excess_volume_A3_per_A2": 0.34, "repeat_in_coincidence_cells": 1, "repeat's_area_A2": 37.7, "the_boundary's_plane_is": "no mirror or glide plane", "disturbed_atoms_per_nm2": 37.1, "net_bonds_missing_per_nm2": 23.9, "bonds_cut_in_separation_per_nm2": 34.5, "shortest_distances_A": {"bicrystal": {"Ir–Ir": 2.46}, "bulk": {"Ir–Ir": 2.72}}, "roomiest_hole's_radius_A": {"bicrystal": 2.25, "bulk": 1.92}}, "r²SCAN_sites": {"about": "The 12 most disturbed of the boundary's unlike sites, and then the bulk's.", "columns": ["element", "height_over_the_boundary_A", "in_each_repeat", "bonds", "shortest_bond_A", "mean_bond_A", "voronoi_volume_A3", "bader_charge_e"], "rows": [["Ir", 0.51, 1, 10, 2.48, 2.68, 14.6, -0.03], ["Ir", -0.58, 1, 11, 2.46, 2.83, 16.0, 0.03], ["Ir", -0.47, 1, 10, 2.59, 2.71, 15.4, -0.03], ["Ir", 0.82, 1, 10, 2.53, 2.7, 15.2, 0.0], ["Ir", -1.12, 1, 9, 2.53, 2.67, 15.9, 0.0], ["Ir", 1.15, 1, 10, 2.46, 2.71, 15.5, -0.02], ["Ir", -1.46, 1, 11, 2.54, 2.76, 15.4, -0.02], ["Ir", 1.57, 1, 10, 2.62, 2.69, 15.6, 0.02], ["Ir", 1.93, 1, 12, 2.6, 2.74, 14.6, -0.04], ["Ir", -1.82, 1, 12, 2.66, 2.79, 15.5, -0.01], ["Ir", -2.65, 1, 11, 2.54, 2.69, 14.4, -0.01], ["Ir", 2.65, 1, 11, 2.65, 2.71, 15.0, 0.0], ["Ir", "bulk", null, 12, 2.72, 2.72, 14.2, 0.0]]}, "r²SCAN_other_forms": [{"repeat_in_coincidence_cells": 1, "boundary_energy_J_m2": 1.921, "excess_volume_A3_per_A2": 0.39}, {"repeat_in_coincidence_cells": 2, "boundary_energy_J_m2": 2.035, "excess_volume_A3_per_A2": 0.39}], "r²SCAN_structure": {"about": "The relaxed bicrystal, in Cartesian Å. One boundary lies at z = 12.41, and the other at about 0.", "cell": [[6.66, 0.0, 0.0], [2.22, 5.66, 0.0], [0.0, 0.0, 24.82]], "atoms": ["Ir 2.84 1.88 0.51", "Ir 7.35 3.48 0.82", "Ir 5.19 5.06 1.15", "Ir 0.66 0.88 1.57", "Ir 5.11 2.39 1.93", "Ir 2.93 3.94 2.22", "Ir 7.36 5.42 2.65", "Ir 2.92 1.27 3.04", "Ir 7.37 2.83 3.42", "Ir 5.14 4.34 3.80", "Ir 0.70 0.20 4.16", "Ir 5.15 1.73 4.55", "Ir 2.92 3.25 4.93", "Ir 7.37 4.77 5.30", "Ir 2.92 0.64 5.67", "Ir 7.36 2.16 6.05", "Ir 5.14 3.69 6.43", "Ir 2.93 5.24 6.79", "Ir 5.13 1.09 7.18", "Ir 2.92 2.61 7.54", "Ir 7.36 4.13 7.93", "Ir 5.14 5.64 8.30", "Ir 0.70 1.53 8.68", "Ir 5.15 3.06 9.14", "Ir 2.93 4.56 9.43", "Ir 5.17 0.41 9.76", "Ir 2.91 1.96 10.17", "Ir 7.41 3.48 10.59", "Ir 5.15 5.12 10.95", "Ir 0.67 0.82 11.29", "Ir 4.91 1.86 11.83", "Ir 2.99 3.94 11.94", "Ir 6.04 3.78 12.92", "Ir 1.53 2.18 13.23", "Ir 3.69 0.60 13.56", "Ir 8.22 4.77 13.98", "Ir 3.77 3.27 14.34", "Ir 5.95 1.72 14.63", "Ir 1.52 0.24 15.06", "Ir 5.96 4.39 15.45", "Ir 1.50 2.83 15.83", "Ir 3.74 1.32 16.21", "Ir 8.18 5.46 16.57", "Ir 3.73 3.93 16.96", "Ir 5.96 2.41 17.34", "Ir 1.51 0.89 17.71", "Ir 5.96 5.02 18.08", "Ir 1.52 3.50 18.46", "Ir 3.74 1.97 18.84", "Ir 5.95 0.42 19.20", "Ir 3.75 4.57 19.59", "Ir 5.96 3.05 19.95", "Ir 1.52 1.53 20.34", "Ir 3.74 0.02 20.71", "Ir 8.18 4.13 21.09", "Ir 3.72 2.60 21.55", "Ir 5.95 1.10 21.84", "Ir 3.71 5.25 22.17", "Ir 5.97 3.70 22.58", "Ir 1.47 2.18 23.00", "Ir 3.73 0.54 23.36", "Ir 8.21 4.84 23.70", "Ir 3.97 3.80 24.24", "Ir 5.89 1.72 24.35"]}, "run_times": ["search for the boundary's low forms, on the learned potential NEP89 (in LAMMPS) and the learned potential PET-MAD, 2 runs: 713 to 720 s each on 16 vCPUs (AMD EPYC).", "r²SCAN relaxation of the bulk, in our DFT code (1 atoms): 14 s on 16 vCPUs (AMD EPYC).", "r²SCAN relaxation of one form of the boundary, with single points of it and of the perfect crystal, in our DFT code, 5 runs (62 to 126 atoms): 388 to 557 s each on 16 vCPUs (AMD EPYC).", "r²SCAN single points of the bicrystal and the perfect crystal, in our DFT code, 2 runs (62 to 64 atoms): 1,025 to 1,157 s each on 16 vCPUs (AMD EPYC).", "search for the weakest cut, on the learned potential PET-MAD (64 atoms): 103 s on 16 vCPUs (AMD EPYC).", "r²SCAN relaxation and single point of the cleaved cell, in our DFT code, 2 runs (64 atoms): 1,555 to 2,012 s each on 16 vCPUs (AMD EPYC).", "PBEsol relaxation of the bulk, in our DFT code (1 atoms): 16 s on 16 vCPUs (AMD EPYC).", "PBEsol single points of the bicrystal and the perfect crystal, in our DFT code (64 atoms): 591 s on 16 vCPUs (Intel Xeon).", "PBEsol single point of the cleaved cell, in our DFT code (64 atoms): 564 s on 16 vCPUs (AMD EPYC).", "RPBE relaxation of the bulk, in our DFT code (1 atoms): 12 s on 16 vCPUs (AMD EPYC).", "RPBE single points of the bicrystal and the perfect crystal, in our DFT code (64 atoms): 345 s on 16 vCPUs (AMD EPYC).", "RPBE single point of the cleaved cell, in our DFT code (64 atoms): 487 s on 16 vCPUs (AMD EPYC).", "r²SCAN single points of the bicrystal and the perfect crystal, in our DFT code (126 atoms): 1,123 s on 32 vCPUs (AMD EPYC)."]}